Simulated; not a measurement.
{"formula": "Mg2Ir3Zn3", "space_group": "Amm2", "property": "Bader charges", "method": {"name": "r²SCAN, with Bader's analysis of the density", "program": "our DFT code", "known_error": "In our tests on over 100 crystals, our DFT code's and VASP's mean charges of an element differed by 0.01 e in the median, and by about 0.3 e at most, in perchlorates, where our DFT code's match a calculation with all the electrons."}, "notes": ["Sites are numbered by element in the order of the structure's list, and are given only where an element's atoms differ by 0.05 e or more.", "A Bader charge is not an oxidation state: in a salt it's usually smaller, and in an alloy it also counts how the atoms share the space.", "Our own script averages the atoms' charges, and gives any maximum of the density on a bond between two like atoms of a non-metal or metalloid to those atoms.", "Electrons between the atoms, as in an electride, count as an atom's unless the density has a maximum there.", "The values leave out spin–orbit coupling."], "values": {"mean_charges_e": {"Mg": 1.59, "Ir": -1.4, "Zn": 0.34}, "charges_of_unlike_sites_e": {"Ir1": -1.58, "Ir2": -1.31, "Zn1": 0.42, "Zn2": 0.3}, "mean_basin_volumes_Å3": {"Mg": 5.6, "Ir": 24.0, "Zn": 11.9}}, "structure": {"cell": {"a": 2.867, "b": 11.842, "c": 7.002}, "sites": [["Mg", "4d", 0, 0.1241, 0], ["Ir", "2b", 0.5, 0, 0.2574], ["Ir", "4e", 0.5, 0.1833, 0.6826], ["Zn", "2a", 0, 0, 0.6211], ["Zn", "4d", 0, 0.1684, 0.3715]], "relaxed_in": "r²SCAN", "starting_structure": "a calculated one from the Alexandria database"}, "ground_state": {"method": "r²SCAN", "program": "our DFT code", "energy_above_hull_meV_per_atom": 52, "magnetic_order": "none"}, "run_times": {"this_property": ["Our DFT code, r²SCAN single point with Bader charges (8 atoms, 720 k-points): 55 s on 4 vCPUs (AMD EPYC)."]}}